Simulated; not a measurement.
{"formula": "CsRb3Hg2Pb2", "space_group": "Pm", "property": "orbital make-up of the electronic states", "method": {"name": "r²SCAN, with Löwdin's projections of the states", "program": "our DFT code", "known_error": "In our tests on 61 crystals, our DFT code and VASP agreed within 0.05 eV on a centre and 1 point on a share nine times in ten, but another choice of orbitals often changes a share by 10 to 60% of itself, and typically moves a centre by 0.1 eV, or by 0.3 for an early metal's d and 0.7 for a metal's p."}, "notes": ["Our DFT code projects the states on free atoms' orbitals, made orthogonal by Löwdin's method, and our own script averages over energy, so counts and shares are approximate.", "A shell's centre is the mean energy of the middle 80% of its filled states, over all its element's atoms, and its marks are the means around their 10% and 90% points. Its count includes its share of the bonds, so a formally empty shell has one too.", "Energies are from the valence-band top, and states are counted down to −17 eV. A shell may have gaps between its marks, so its centre is a mean and needn't be a level. Weight in a distant band can pull a mark far out, and the centre too.", "The shares of the highest filled and the lowest empty state are means over any states that are degenerate with them. Those within 0.3 eV can differ, since a flatter band nearby can outweigh that state.", "The empty d shell of Cs isn't projected on, so the other atoms' shares take in part of that weight.", "These states are calculated without spin–orbit coupling, which would split Cs 5p, Hg 5d, Pb 6p and Rb 4p.", "The remaining notes are on the crystal's structure and ground state.", "Without spin–orbit coupling, the gap in r²SCAN of a compound of Pb, Bi or Po can be far wider than the real one, as it is in PbTe and Bi₂Te₃."], "caution": "Some of these results are doubtful; see the notes after them.", "structure": {"cell": {"a": 7.101, "b": 7.13, "c": 7.357, "beta": 107.82}, "sites": [["Cs", "1a", 0, 0, 0], ["Rb", "1a", 0.3387, 0, 0.6661], ["Rb", "1b", 0.0308, 0.5, 0.3273], ["Rb", "1b", 0.6843, 0.5, 0.6567], ["Hg", "2c", 0.5206, 0.2505, 0.1592], ["Pb", "1a", 0.7642, 0, 0.4364], ["Pb", "1b", 0.2582, 0.5, 0.8953]], "relaxed_in": "r²SCAN", "starting_structure": "a calculated one from the Open Quantum Materials Database"}, "values": {"filled_shells": {"Cs 5p": {"electrons_per_atom": 6.0, "centre_eV": -10.23, "lower_mark_eV": -10.3, "upper_mark_eV": -10.1}, "Rb 4p": {"electrons_per_atom": 6.0, "centre_eV": -12.85, "lower_mark_eV": -13.0, "upper_mark_eV": -12.7}, "Hg 5d": {"electrons_per_atom": 9.9, "centre_eV": -7.23, "lower_mark_eV": -7.6, "upper_mark_eV": -6.9}, "Pb 6s": {"electrons_per_atom": 1.8, "centre_eV": -8.0, "lower_mark_eV": -9.2, "upper_mark_eV": -4.6}, "Pb 6p": {"electrons_per_atom": 3.7, "centre_eV": -1.03, "lower_mark_eV": -4.3, "upper_mark_eV": -0.2}}, "shares_within_0.3_eV_of_the_valence_band_top_percent": {"Pb 6p": 78, "Hg 5d": 1, "the rest": 20}, "shares_within_0.3_eV_of_the_conduction_band_bottom_percent": {"Pb 6p": 18, "Pb 6s": 1, "the rest": 80}, "shares_of_the_highest_filled_state_percent": {"Pb 6p": 83, "Hg 5d": 2, "the rest": 15}, "shares_of_the_lowest_empty_state_percent": {"Pb 6p": 19, "Pb 6s": 4, "Hg 5d": 1, "the rest": 76}}, "ground_state": {"method": "r²SCAN", "program": "our DFT code", "energy_above_hull_meV_per_atom": 10, "magnetic_order": "none"}, "notes_on_the_results": {"notes": ["The highest energy at which Cs 5p holds most of the states is −10.17 eV, and the next band begins 0.80 eV above that. The highest energy at which Rb 4p holds most of the states is −12.67 eV, and the next band begins 2.35 eV above that.", "The rest of the states lies in shells that aren't named, such as most elements' outer s, or in no orbital, as between the atoms. At the conduction-band bottom it is so large that the named shells are a poor description. Most metals' empty p shells aren't projected on, so their neighbours' counts and shares take in part of that weight."]}, "run_times": {"this_property": ["Our DFT code, r²SCAN single point with density of states (8 atoms, 80 k-points, 8×8×8 k-mesh for the density of states): 81 s on 16 vCPUs (Intel Xeon)."]}}